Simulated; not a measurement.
{"formula": "Ba2CaAl2P4", "space_group": "C2/m", "property": "point defect", "of": {"defect": "Ba on Ca's site"}, "method": {"name": "r²SCAN+rVV10 supercell at one k-point, searched from several starting structures in PBEsol, corrected for its size, and set against HSE06's band edges", "program": "VASP 6.6.1, with our DFT code for the band edges and the permittivity, and pydefect 0.10.1 for the correction"}, "notes": ["Charges from +2 to −2 were calculated, in a supercell of 54 atoms whose images lie 10.7 Å apart. There, at one mean-value k-point, away from Γ, VASP relaxed 17 defect structures with PBEsol, and then, with r²SCAN+rVV10, the best at each charge that the defect held. A relaxation stops, often at its first step in the second functional, once it is predicted to gain under 4 meV more in the first or 8 meV in the second, and that gain is counted. One that runs out of steps may have up to 50 meV left. The size correction (after Kumagai and Oba) uses a static permittivity of 14.5 to 17.1 by axis.", "An electron that might trap itself beside it wasn't sought. Only the nearest neighbours are listed, so longer bonds may be left out."], "caution": "Some of these results are doubtful; see the notes after them.", "values": {"host_band_gap_eV": 1.01, "stable_charges": [0], "transition_levels": [], "formation_energy_with_fermi_level_at_valence_band_top_eV": {"0": 1.08}, "formation_energy_with_fermi_level_in_mid_gap_eV": 1.08, "growth_for_these_energies": {"favours_the_defect": "most", "chemical_potentials_from_elements_at_0_K_eV": {"Ba": -1.24, "Ca": -1.25}, "in_equilibrium_with": ["the phases into which the crystal would decompose, in its place", "solid Ba₃Al₂P₄ from the Materials Project", "solid Ca₃Al₂P₄ from the Materials Project"]}}, "structure": {"cell": {"a": 15.568, "b": 4.015, "c": 7.581, "beta": 109.69}, "sites": [["Ba", "4i", 0.1233, 0, 0.5421], ["Ca", "2a", 0, 0, 0], ["Al", "4i", 0.329, 0, 0.0229], ["P", "4i", 0.2109, 0, 0.1747], ["P", "4i", 0.4723, 0, 0.2469]], "relaxed_in": "r²SCAN+rVV10", "starting_structure": "a calculated one from the Alexandria database"}, "ground_state": {"method": "r²SCAN+rVV10", "program": "our DFT code", "energy_above_hull_meV_per_atom": 6, "magnetic_order": "none"}, "notes_on_the_results": {"notes": ["Aligned by the mean electrostatic potential, HSE06's valence-band top lies 0.27 eV below r²SCAN+rVV10's, and its conduction-band bottom 0.11 eV above r²SCAN+rVV10's, whose gap is 0.64 eV with the supercell's settings. Unless it is said below, a deep level stays put while those edges move, so its depth changes by that edge's shift.", "The defect is neutral at every Fermi level, with no level in the gap.", "At a charge of 0, it has 6 P at 3.04 to 3.17 Å and 4 Al at 3.47 Å, where Ca had 6 P at 2.87 to 3.10 Å and 4 Al at 3.38 Å.", "These energies put the crystal 6 meV per atom above its competing phases of other formulas, which is within the functional's error, so it is taken as level with them, which narrows the chemical potentials' range or fixes them.", "With the Fermi level at the valence-band top, the formation energy is 2.57 eV at a charge of +2. By these runs that charge is never stable, and in a larger cell the defect may not keep it.", "The remaining notes are on the crystal's structure and ground state.", "At its size, the gap in r²SCAN+rVV10 is typically 20 to 40% too narrow, by our tests, and can be under half the real one."], "on_the_method": {"known_error": "This sort of defect wasn't checked systematically, but donors' levels deeper than 0.1 eV were 0.4 eV from measured ones on average, and anion vacancies' 0.6 eV; formation energies were 0.5 eV off for Schottky and Frenkel pairs, nearly all in halides, and a like calculation of neutral oxygen vacancies was 0.8 eV off."}}, "run_times": {"this_property": ["Our DFT code, r²SCAN single point, 2 runs (9 atoms): 9 s (48 k-points) and 17 s (200 k-points) on 4 vCPUs (AMD EPYC).", "Our DFT code, r²SCAN single point with band energies (9 atoms, 108 k-points, bands at 179 k-points): 9 s on 16 vCPUs (AMD EPYC).", "Our DFT code, r²SCAN single point with band energies, 2 runs (9 atoms, 108 k-points): 12 s (bands at 37 k-points) and 20 s (bands at 32 k-points) on 4 vCPUs (AMD EPYC).", "Our DFT code, HSE06 single point with band energies (9 atoms, 80 k-points, bands at 3 k-points): 2.0 min on 16 vCPUs (AMD EPYC).", "Our DFT code, r²SCAN single point with band energies (9 atoms, 96 k-points, bands at 4 k-points): 12 s on 4 vCPUs (AMD EPYC).", "Our DFT code, r²SCAN DFPT Γ-point phonons, permittivity and Born charges with their ground state (9 atoms, 200 k-points, 945-point k-mesh for the density and further k-points of its own for the field's response): 1.7 min on 16 vCPUs (AMD EPYC).", "pydefect, finite-size charge corrections, 14 runs: 2 to 3 s each on 4 vCPUs (Intel Xeon), summing to 30 s.", "Its runs, timed or not, include those on the perfect crystal, and any on an element, but not those behind its hull of competing phases."]}}